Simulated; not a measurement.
{"formula": "Mg3Pt4In", "space_group": "I4/mmm", "property": "Bader charges", "method": {"name": "r²SCAN, with Bader's analysis of the density", "program": "our DFT code", "known_error": "In our tests on over 100 crystals, our DFT code's and VASP's mean charges of an element differed by 0.01 e in the median, and by about 0.3 e at most, in perchlorates, where our DFT code's match a calculation with all the electrons."}, "notes": ["A Bader charge is not an oxidation state: in a salt it's usually smaller, and in an alloy it also counts how the atoms share the space.", "Our own script averages the atoms' charges, and gives any maximum of the density on a bond between two like atoms of a non-metal or metalloid to those atoms.", "Electrons between the atoms, as in an electride, count as an atom's unless the density has a maximum there.", "The values leave out spin–orbit coupling."], "values": {"mean_charges_e": {"Mg": 1.63, "Pt": -1.4, "In": 0.72}, "mean_basin_volumes_Å3": {"Mg": 5.2, "Pt": 24.3, "In": 15.2}}, "structure": {"cell": {"a": 4.193, "c": 14.54}, "sites": [["Mg", "2a", 0, 0, 0], ["Mg", "4e", 0, 0, 0.2491], ["Pt", "8g", 0, 0.5, 0.1275], ["In", "2b", 0, 0, 0.5]], "relaxed_in": "r²SCAN", "starting_structure": "a calculated one from the Alexandria database"}, "ground_state": {"method": "r²SCAN", "program": "our DFT code", "energy_above_hull_meV_per_atom": 3, "magnetic_order": "none"}, "run_times": {"this_property": ["Our DFT code, r²SCAN single point with Bader charges (8 atoms, 800 k-points): 21 s on 4 vCPUs (AMD EPYC)."]}}